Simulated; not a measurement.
{"material": "amorphous SiO₂/largely crystalline HfO₂ with an oxide layer of 75% Y and 25% Tl", "family": "dipole layers between amorphous silica and largely crystalline hafnia", "design": {"dopant": "Tl", "codopant": "Y", "share": 75}, "added_cations_1e14_per_cm2": {"Tl": 1.81, "Y": 5.44}, "method": "Learned potentials made this structure. NEP89 quenched the two films, and PET-MAD relaxed them, and then, with every mass set to 25 u, melted the middle of the stack at 5000 K, held it at 3200 K for 4.5 ps, cooled it to 1400 K in 9 ps and then to 100 K, and relaxed it. r²SCAN at 500 eV (PAW, Γ point, dipole correction) then relaxed it for up to 12 steps, towards 0.12 eV/Å. Atoms tagged 0 stayed where the potentials put them, and those tagged 2 moved as one body. The undoped stacks' and crystalline oxides' values were calculated beforehand in the DFT code, with the same PAW files. A threshold shift is the vacuum step of a blank, which is the same stack with a layer of HfO₂, less this stack's.", "check_against_measurements": "This method missed its check: for six elements, differences between mean shifts were 0.32 V off, where 0.25 was allowed and predicting no change gives 0.44. That supports a large change's direction, and not its size. The other quantities are unchecked. No measured shift was compared for Tl. Measured with Y alone, in other stacks: −0.14 V for 0.1 nm of its oxide, and −0.22 V for 0.7 nm (Zheng et al., IEEE Transactions on Electron Devices, 2022).", "limits": "There is no silicon channel, gate metal or fixed charge, and the layer was put at the interface by hand. The potentials have no explicit long-range electrostatics. PET-MAD's energies favour large dipoles more than r²SCAN's do, so it probably exaggerates differences between layers. The slab's free faces can set its gap. The melt's height is fixed by an assumed volume for each oxide, which the added thickness mostly repeats.", "note": "This is one small glass. Its step scatters from glass to glass by 0.6 to 1.2 V, depending on the layer, so only the mean of many is a prediction. A state's shares are as the DFT code divides it among the atoms, and another division would give other shares.", "zero_of_the_shifts": "The blank only adds HfO₂ to HfO₂, which should shift nothing, yet its vacuum step lies 0.26 ± 0.05 V from that of the stack with no layer, for an unknown cause. So the zero of these shifts is unsure by about that much, and those from the blank were mostly more negative than the measured ones.", "threshold_shift_of_all_cells_V": {"mean": -0.614, "standard_error": 0.071, "cells": 126, "mean_from_the_stack_with_no_layer": -0.345}, "r2SCAN": {"vacuum_step_hafnia_less_silica_eV": 0.678, "slab_gap_eV": 2.113, "highest_filled_state_shares": {"O": 0.95, "Si": 0.0, "Hf": 0.04, "Tl": 0.01, "Y": 0.0}, "lowest_empty_state_shares": {"O": 0.55, "Si": 0.44, "Hf": 0.0, "Tl": 0.0, "Y": 0.0}, "threshold_shift_V": -1.654, "largest_force_left_eV_per_angstrom": 0.088, "dopants": {"Tl": {"effective_coordination_number": 3.9, "oxygen_bond_angstrom": 2.734, "share_of_its_oxygens_on_Si": 0.64, "share_of_its_oxygens_on_Hf": 0.45}, "Y": {"effective_coordination_number": 5.54, "oxygen_bond_angstrom": 2.262, "share_of_its_oxygens_on_Si": 0.46, "share_of_its_oxygens_on_Hf": 0.58}}, "Si_O_Si_bridges": 41, "oxygens_on_one_Si": 12, "O_O_bonds": 0}, "structure_from_the_learned_potentials": {"cell_angstrom": [10.5, 10.5, 29.0], "elements": "O O O O O O Si O Si Si Si O O O O O Si Si Si O O O O O O Si Si Si O O O Si O O O O Si O O O O Si O O O O Si Si O O Si Si O O Si O O O O O Si Si Si Si O O O Si O O O Si O O Hf O O Hf O Hf O O O Hf O Hf O O O O Hf O Hf Hf Hf Hf O O O O O O Hf O O O Hf O Hf O O O O Hf O O Hf Hf O O O Hf O O Hf O Hf O O O Hf Hf O O O Hf Hf O O O O Hf O O O O O Tl O O Y Tl Y O O Y Y O Y O O Y", "tags": "101110011011010001010010011000100001011110010000100011110011111001010101211122122221221112212111211211222111121122221212211221122111221221112221111111111111111111", "positions_angstrom": [[7.95, 2.174, 10.111], [5.072, 6.774, 6.353], [3.666, 4.062, 10.516], [8.133, 4.076, 11.726], [1.042, 8.117, 11.736], [7.881, 7.636, 6.016], [1.552, 8.604, 6.358], [6.454, 8.421, 10.8], [3.928, 5.295, 9.67], [4.148, 9.952, 6.191], [6.959, 8.858, 9.388], [4.742, 6.559, 10.216], [2.979, 3.093, 6.26], [2.8, 2.054, 12.533], [3.766, 5.393, 8.083], [9.77, 1.144, 8.448], [4.413, 2.364, 6.492], [4.366, 9.993, 14.275], [8.202, 1.289, 8.852], [1.442, 3.889, 14.606], [1.189, 4.68, 7.842], [5.832, 3.13, 6.184], [1.452, 0.098, 12.037], [2.469, 7.542, 7.223], [9.342, 5.638, 5.295], [0.704, 6.581, 11.477], [3.02, 0.648, 11.812], [9.357, 4.074, 5.742], [6.7, 7.83, 8.208], [0.802, 9.751, 7.222], [1.198, 6.295, 9.901], [0.252, 5.694, 8.703], [4.373, 0.968, 5.644], [9.897, 6.681, 7.703], [2.63, 5.498, 5.76], [7.324, 6.049, 10.28], [3.447, 0.871, 8.645], [9.903, 2.223, 12.13], [0.552, 9.79, 9.752], [7.356, 1.58, 12.625], [9.598, 6.339, 11.572], [7.42, 2.819, 6.464], [1.883, 1.278, 8.462], [1.976, 6.542, 15.028], [0.444, 3.66, 5.654], [4.423, 2.023, 8.08], [1.805, 4.212, 6.385], [0.62, 0.262, 8.461], [3.971, 10.172, 12.69], [3.784, 10.035, 7.784], [9.432, 7.019, 6.162], [6.34, 7.835, 6.63], [4.18, 0.822, 15.158], [9.596, 4.852, 9.51], [6.118, 6.776, 11.089], [9.761, 7.883, 17.422], [8.34, 2.939, 5.056], [7.462, 1.465, 7.397], [6.026, 6.498, 12.612], [3.59, 0.586, 10.256], [1.149, 5.434, 14.164], [8.668, 5.261, 10.785], [3.18, 7.403, 15.723], [3.541, 6.37, 6.808], [8.438, 3.956, 7.14], [7.633, 10.226, 9.177], [2.795, 9.296, 5.486], [8.372, 2.43, 11.729], [5.598, 9.187, 6.066], [9.39, 9.69, 11.876], [0.24, 7.899, 5.619], [0.377, 9.557, 11.359], [7.771, 3.161, 21.926], [6.216, 3.652, 16.221], [9.733, 6.622, 19.017], [2.831, 7.813, 17.252], [7.77, 10.162, 21.927], [3.932, 1.407, 22.424], [6.201, 4.936, 20.587], [1.267, 6.656, 23.519], [7.814, 1.409, 23.884], [10.299, 6.658, 22.125], [10.298, 3.158, 22.127], [6.198, 3.002, 20.199], [2.561, 4.907, 23.895], [1.267, 3.156, 23.519], [4.226, 8.107, 20.267], [9.311, 0.696, 14.777], [6.485, 0.982, 19.873], [7.814, 4.909, 23.882], [6.521, 3.156, 23.513], [2.764, 10.019, 19.271], [9.184, 4.908, 22.411], [3.082, 6.551, 18.968], [6.509, 4.938, 17.738], [8.06, 10.211, 19.592], [0.121, 1.407, 23.939], [10.069, 5.232, 17.595], [8.163, 0.06, 17.685], [5.374, 1.406, 23.944], [4.098, 1.638, 20.326], [7.608, 3.5, 18.785], [1.267, 10.156, 23.519], [0.12, 4.908, 23.941], [2.52, 6.66, 21.937], [6.551, 8.892, 19.752], [9.592, 3.187, 19.31], [3.518, 5.003, 20.346], [3.024, 3.259, 19.45], [10.297, 10.156, 22.128], [7.418, 6.001, 16.168], [1.071, 3.017, 19.229], [5.045, 10.157, 22.132], [6.521, 6.656, 23.512], [2.562, 1.41, 23.896], [5.374, 8.406, 23.944], [4.811, 10.134, 19.65], [9.184, 1.407, 22.412], [9.222, 1.392, 20.253], [2.519, 3.161, 21.936], [7.772, 6.661, 21.926], [6.145, 6.876, 20.134], [9.758, 2.484, 17.33], [2.562, 8.409, 23.893], [3.933, 8.406, 22.422], [9.422, 8.657, 20.215], [9.218, 6.798, 15.93], [5.374, 4.907, 23.944], [7.813, 8.408, 23.881], [2.999, 2.194, 17.559], [1.007, 9.432, 19.894], [9.808, 0.619, 16.717], [0.12, 8.406, 23.941], [5.045, 3.157, 22.132], [5.054, 3.461, 18.612], [6.521, 10.156, 23.514], [9.185, 8.407, 22.411], [8.364, 8.128, 14.698], [4.535, 6.612, 15.536], [7.703, 6.433, 18.877], [5.046, 6.656, 22.13], [3.932, 4.906, 22.423], [2.519, 10.163, 21.937], [2.556, 4.905, 18.001], [5.116, 6.316, 18.452], [10.11, 5.731, 14.491], [1.241, 7.494, 19.514], [4.445, 3.74, 13.006], [4.826, 10.444, 17.74], [1.177, 1.138, 15.822], [0.832, 1.816, 13.676], [8.155, 3.436, 14.822], [5.068, 1.957, 16.864], [3.285, 8.928, 15.002], [1.468, 5.644, 12.552], [2.631, 10.382, 17.055], [1.245, 3.488, 16.886], [5.874, 9.385, 14.252], [6.322, 7.22, 14.623], [9.539, 4.937, 20.304], [0.499, 10.231, 18.176], [8.018, 10.1, 13.516]]}, "structure_after_r2SCAN": {"cell_angstrom": [10.5, 10.5, 29.0], "elements": "O O O O O O Si O Si Si Si O O O O O Si Si Si O O O O O O Si Si Si O O O Si O O O O Si O O O O Si O O O O Si Si O O Si Si O O Si O O O O O Si Si Si Si O O O Si O O O Si O O Hf O O Hf O Hf O O O Hf O Hf O O O O Hf O Hf Hf Hf Hf O O O O O O Hf O O O Hf O Hf O O O O Hf O O Hf Hf O O O Hf O O Hf O Hf O O O Hf Hf O O O Hf Hf O O O O Hf O O O O O Tl O O Y Tl Y O O Y Y O Y O O Y", "tags": "101110011011010001010010011000100001011110010000100011110011111001010101211122122221221112212111211211222111121122221212211221122111221221112221111111111111111111", "positions_angstrom": [[7.947, 2.203, 10.088], [5.072, 6.774, 6.353], [4.059, 3.864, 10.375], [8.135, 4.17, 11.672], [1.088, 8.214, 11.734], [7.881, 7.636, 6.016], [1.552, 8.604, 6.358], [6.402, 8.457, 10.785], [4.14, 5.179, 9.625], [4.148, 9.952, 6.191], [6.96, 8.864, 9.389], [4.838, 6.498, 10.194], [2.979, 3.093, 6.26], [2.954, 2.168, 12.422], [3.766, 5.393, 8.083], [9.77, 1.144, 8.448], [4.413, 2.364, 6.492], [4.718, 10.213, 14.135], [8.202, 1.289, 8.852], [1.766, 4.161, 14.447], [1.189, 4.68, 7.842], [5.832, 3.13, 6.184], [1.568, 0.191, 12.003], [2.469, 7.542, 7.223], [9.342, 5.638, 5.295], [0.803, 6.684, 11.406], [3.133, 0.729, 11.774], [9.357, 4.074, 5.742], [6.7, 7.83, 8.208], [0.802, 9.751, 7.222], [1.188, 6.415, 9.813], [0.252, 5.694, 8.703], [4.373, 0.968, 5.644], [9.897, 6.681, 7.703], [2.63, 5.498, 5.76], [7.451, 6.194, 10.228], [3.447, 0.871, 8.645], [10.023, 2.384, 11.945], [0.627, 9.791, 9.732], [7.486, 1.75, 12.661], [9.714, 6.366, 11.561], [7.42, 2.819, 6.464], [1.883, 1.278, 8.462], [2.464, 6.797, 14.758], [0.444, 3.66, 5.654], [4.423, 2.023, 8.08], [1.805, 4.212, 6.385], [0.62, 0.262, 8.461], [4.17, 10.31, 12.596], [3.784, 10.035, 7.784], [9.432, 7.019, 6.162], [6.34, 7.835, 6.63], [4.668, 1.105, 14.936], [9.626, 4.842, 9.505], [6.194, 6.799, 11.075], [10.128, 8.279, 17.264], [8.34, 2.939, 5.056], [7.462, 1.465, 7.397], [6.179, 6.472, 12.587], [3.65, 0.584, 10.217], [1.539, 5.704, 13.995], [8.74, 5.342, 10.772], [3.567, 7.674, 15.587], [3.541, 6.37, 6.808], [8.438, 3.956, 7.14], [7.645, 10.221, 9.153], [2.795, 9.296, 5.486], [8.461, 2.541, 11.677], [5.598, 9.187, 6.066], [9.467, 9.849, 11.787], [0.24, 7.899, 5.619], [0.469, 9.661, 11.349], [8.199, 3.483, 21.696], [6.671, 3.928, 16.048], [10.168, 6.991, 18.846], [3.141, 8.052, 17.096], [8.198, 10.484, 21.696], [4.36, 1.73, 22.193], [6.673, 5.255, 20.276], [1.695, 6.979, 23.288], [8.242, 1.732, 23.653], [10.727, 6.981, 21.894], [10.726, 3.48, 21.896], [6.616, 3.304, 19.999], [2.989, 5.229, 23.664], [1.695, 3.479, 23.289], [4.649, 8.43, 20.05], [9.723, 0.944, 14.625], [6.921, 1.303, 19.625], [8.242, 5.231, 23.651], [6.949, 3.478, 23.283], [3.189, 10.323, 19.065], [9.612, 5.23, 22.181], [3.486, 6.865, 18.805], [6.927, 5.246, 17.616], [8.479, 10.526, 19.352], [0.549, 1.729, 23.709], [10.504, 5.657, 17.342], [8.532, 0.424, 17.444], [5.803, 1.728, 23.714], [4.529, 1.947, 20.099], [8.055, 3.782, 18.582], [1.695, 10.478, 23.289], [0.548, 5.23, 23.71], [2.949, 6.983, 21.707], [6.983, 9.215, 19.506], [10.018, 3.48, 19.138], [3.972, 5.307, 20.14], [3.449, 3.579, 19.246], [10.725, 10.479, 21.898], [7.86, 6.226, 16.011], [1.499, 3.321, 19.0], [5.473, 10.479, 21.901], [6.949, 6.978, 23.282], [2.99, 1.732, 23.665], [5.802, 8.728, 23.714], [5.235, 10.444, 19.431], [9.612, 1.73, 22.181], [9.67, 1.68, 20.036], [2.947, 3.484, 21.706], [8.2, 6.983, 21.696], [6.567, 7.22, 19.921], [10.182, 2.826, 17.137], [2.99, 8.732, 23.663], [4.362, 8.729, 22.191], [9.846, 8.981, 19.999], [9.638, 7.093, 15.829], [5.802, 5.229, 23.714], [8.241, 8.731, 23.65], [3.448, 2.485, 17.349], [1.439, 9.788, 19.737], [10.234, 0.942, 16.57], [0.548, 8.728, 23.711], [5.473, 3.479, 21.901], [5.479, 3.77, 18.398], [6.949, 10.478, 23.283], [9.613, 8.729, 22.18], [8.69, 8.383, 14.582], [4.948, 6.919, 15.475], [8.134, 6.769, 18.666], [5.474, 6.978, 21.899], [4.36, 5.229, 22.192], [2.947, 10.485, 21.707], [2.969, 5.208, 17.834], [5.519, 6.645, 18.272], [10.532, 6.128, 14.316], [1.655, 7.848, 19.354], [4.972, 3.489, 12.995], [5.242, 10.718, 17.522], [1.576, 1.466, 15.64], [1.01, 2.106, 13.546], [8.657, 3.776, 14.831], [5.53, 2.239, 16.695], [3.639, 9.227, 14.938], [1.743, 5.78, 12.351], [3.03, 10.718, 16.88], [1.692, 3.78, 16.702], [6.179, 9.523, 14.051], [6.712, 7.374, 14.49], [9.994, 5.258, 20.068], [0.912, 10.584, 18.012], [8.292, 10.316, 13.538]]}, "run_times": ["melt and quench of 2 cells with the learned potential PET-MAD, 64 runs (162 atoms): 1,993 to 5,493 s each on 4 vCPUs (AMD EPYC, Intel Xeon).", "r²SCAN relaxation, 126 runs (162 atoms): 98 to 1,571 s each on 16 vCPUs (AMD EPYC, Intel Xeon).", "HSE06 single point, 3 runs (162 atoms): 834 to 1,563 s each on 16 vCPUs (Intel Xeon)."]}